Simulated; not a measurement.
{"formula": "Pd5Pt2Cu5", "space_group": "C2/m", "property": "relaxed structure and formation energy", "method": {"name": "r²SCAN", "program": "dft", "known_error": "On alloys and other crystals with few anions or none in our tests, it missed measured formation enthalpies by 0.05 eV per atom and volumes by 1.5% on average. Its competing phases and elements may have used any of our builds. Put on one zero, their energies agreed within 0.13 meV per atom in nine of ten, but about one magnetic run in fifty ended in another state."}, "notes": ["A learned potential took the relaxation's first steps, and DFT finished it. No distortion of lower symmetry was looked for, except any that an order of spins or orbitals brings, so the crystal may be unstable against one.", "The values with spin–orbit coupling rest on a further run, with no atom moved. All the others leave it out.", "The hull is built from a list of measured and predicted phases of these elements, in the same method. Most of those were relaxed by a learned potential and then loosely by DFT, which in a few left the potential's cell as it was.", "In our tests the cohesive energies of 22 transition metals missed by 0.4 eV per atom on average, and a compound carries its elements' errors in proportion.", "The states at the Fermi level are averaged over about 0.1 eV.", "A label such as Pd1 counts that element's sites, in the structure's order.", "The formation energy is relative to fcc Pd (ferromagnetic in r²SCAN, unlike the real metal; the moments lower that metal by about 10 meV per Pd atom), fcc Pt and fcc Cu.", "Our list of phases has no other structure of this formula, so none was compared."], "structure": {"cell": {"a": 11.552, "b": 3.709, "c": 8.558, "beta": 116.54}, "sites": [["Pd", "2a", 0, 0, 0], ["Pd", "4i", 0.0829, 0, 0.7543], ["Pd", "4i", 0.2451, 0, 0.2405], ["Pt", "4i", 0.1627, 0, 0.4963], ["Cu", "2d", 0, 0.5, 0.5], ["Cu", "4i", 0.3328, 0, 0.0018], ["Cu", "4i", 0.4171, 0, 0.7517]], "relaxed_in": "r²SCAN", "before_relaxation": {"source": "a calculated one from the Alexandria database", "space_group": "C2/m", "cell": {"a": 11.683, "b": 3.763, "c": 8.648, "beta": 116.65}, "sites": [["Pd", "2a", 0, 0, 0], ["Pd", "4i", 0.0828, 0, 0.7537], ["Pd", "4i", 0.2456, 0, 0.2419], ["Pt", "4i", 0.1631, 0, 0.4969], ["Cu", "2d", 0, 0.5, 0.5], ["Cu", "4i", 0.3328, 0, 0.0017], ["Cu", "4i", 0.4172, 0, 0.7512]]}}, "values": {"formation_energy_eV_per_atom": -0.091, "energy_above_hull_meV_per_atom": 36, "cohesive_energy_eV_per_atom": 4.37, "band_gap_eV": 0.0, "states_at_fermi_level_per_eV_per_atom": 0.73, "unenhanced_sommerfeld_coefficient_mJ_per_K2_per_mol_of_atoms": 1.72, "density_g_per_cm3": 12.55, "volume_Å3_per_atom": 13.67, "magnetic_order": "none", "formation_energy_with_spin_orbit_eV_per_atom": -0.09, "band_gap_with_spin_orbit_eV": 0.0, "states_at_fermi_level_with_spin_orbit_per_eV_per_atom": 0.73, "dimensions_of_bonding": 3, "is_polar": false, "nearest_neighbours_Å": {"Pd–Cu": 2.62, "Pd–Pd": 2.65, "Pt–Cu": 2.65}, "neighbours": {"Pd1": "4 Pd (2 at 2.65 and 2 at 2.67 Å) and 8 Cu (4 at 2.66 and 4 at 2.68 Å) [cuboctahedron]", "Pd2": "7 Cu at 2.63 to 2.71 Å, 3 Pd (1 at 2.67 and 2 at 2.70 Å) and 2 Pt at 2.69 and 2.75 Å [cuboctahedron]", "Pd3": "6 Cu at 2.62 to 2.79 Å, 3 Pd (1 at 2.65 and 2 at 2.70 Å) and 3 Pt (2 at 2.74 and 1 at 2.75 Å) [cuboctahedron]", "Pt": "5 Cu (4 at 2.65 and 1 at 2.77 Å), 5 Pd (1 at 2.69, 2 at 2.74 and 2 at 2.75 Å) and 2 Pt at 2.72 Å [cuboctahedron]", "Cu1": "4 Pt at 2.65 Å, 6 Pd (4 at 2.69 and 2 at 2.79 Å) and 2 Cu at 2.72 Å [cuboctahedron]", "Cu2": "8 Pd at 2.62 to 2.71 Å and 4 Cu (2 at 2.65, 1 at 2.71 and 1 at 2.72 Å) [cuboctahedron]", "Cu3": "3 Pt (2 at 2.65 and 1 at 2.77 Å), 6 Pd at 2.66 Å and 3 Cu (1 at 2.71 and 2 at 2.72 Å) [cuboctahedron]"}, "lowest_mixture_of_other_formulas": [{"formula": "PdCu", "space_group": "Pm-3m", "share_of_atoms": 0.5, "formation_energy_eV_per_atom": -0.124, "structure_is_from": "the Materials Project"}, {"formula": "Pd2PtCu", "space_group": "Cmmm", "share_of_atoms": 0.333, "formation_energy_eV_per_atom": -0.102, "structure_is_from": "Alexandria"}, {"formula": "PtCu", "space_group": "R-3m", "share_of_atoms": 0.167, "formation_energy_eV_per_atom": -0.184, "structure_is_from": "the Materials Project"}], "energy_above_that_mixture_meV_per_atom": 36}, "notes_on_the_results": {"notes": ["No lower state came from starting with parallel or opposed spins."]}, "run_times": {"relaxation_and_ground_state": ["The learned potential PET-MAD, first guess at the structure, which DFT may not use (12 atoms): 19 s on 4 vCPUs (AMD EPYC).", "r²SCAN single point, 4 runs (12 atoms): from 21 s to 34 s (both of those: 240 k-points, light settings) on 4 vCPUs, summing to 1.9 min.", "r²SCAN single point, 9 runs: from 11 s (12 atoms, 240 k-points, spin-polarised, light settings) to 64 s (24 atoms, 120 k-points, spin-polarised, light settings) on 16 vCPUs, summing to 3.9 min.", "r²SCAN relaxation, 2 runs (12 atoms, 5 steps): 11 s (240 k-points) and 40 s (525 k-points) on 16 vCPUs.", "r²SCAN single point with band energies (12 atoms, 288 k-points, bands at 377 k-points): 15 s on 16 vCPUs (AMD EPYC).", "r²SCAN single point with density of states (12 atoms, 108 k-points, 864-point k-mesh for the density of states): 11 s on 16 vCPUs (AMD EPYC).", "r²SCAN+SOC single point with density of states (12 atoms, 108 k-points, 864-point k-mesh for the density of states): 32 s on 16 vCPUs (AMD EPYC).", "Together these used 1.7 vCPU-hours."]}}